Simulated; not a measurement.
{"formula": "Ag3Bi2SnTe6", "space_group": "C2/m", "property": "electric field gradients and quadrupole couplings", "method": {"name": "r²SCAN+rVV10", "program": "dft", "known_error": "In our tests on 74 crystals, 83 quadrupole couplings of various elements lay typically 10% from the measured ones, and within 25% four times in five, though small ones can be far off."}, "notes": ["The gradients are for atoms at rest. Vzz is the tensor's principal value of largest size. A coupling is the size of eQVzz/h, for the isotope's tabulated quadrupole moment Q (Stone, IAEA, INDC(NDS)-0833, 2021, and for Bi arXiv:2503.19488). A site's number counts its element's sites in the structure's order. The gradients are calculated with harder PAW data than usual, which can change the gradients at elements other than Bi by about a tenth.", "Spin–orbit coupling is left out, which can move the gradients at and beside Bi, Sn and Te. In our tests it moved some heavy elements' by next to nothing, and Bi's in Bi₂Se₃ by over half."], "caution": "Some of these results are doubtful; see the notes after them.", "values": {"sites": {"Ag1": {"Vzz_1e21_V_per_m2": 0.7, "asymmetry": 0.16}, "Ag2": {"Vzz_1e21_V_per_m2": 0.7, "asymmetry": 0.04}, "Bi": {"Vzz_1e21_V_per_m2": -1.7, "asymmetry": 0.22, "Vzz_axis": "at 82° to its shortest bond (to Te)", "isotope": "209Bi", "quadrupole_coupling_size_MHz": 17.3, "highest_NQR_line_MHz": 2.88}, "Sn": {"Vzz_1e21_V_per_m2": 0.85, "asymmetry": 0.58}, "Te1": {"Vzz_1e21_V_per_m2": -1.72, "asymmetry": 0.97}, "Te2": {"Vzz_1e21_V_per_m2": -2.95, "asymmetry": 0.86}, "Te3": {"Vzz_1e21_V_per_m2": 2.3, "asymmetry": 0.35}}}, "structure": {"cell": {"a": 18.736, "b": 4.341, "c": 8.581, "beta": 102.31}, "sites": [["Ag", "2a", 0, 0, 0], ["Ag", "4i", 0.3323, 0, 0.6647], ["Bi", "4i", 0.3344, 0, 0.1675], ["Sn", "2c", 0, 0, 0.5], ["Te", "4i", 0.1627, 0, 0.0955], ["Te", "4i", 0.1695, 0, 0.5732], ["Te", "4i", 0.4948, 0, 0.7564]], "relaxed_in": "r²SCAN+rVV10", "starting_structure": "a calculated one from the Alexandria database"}, "ground_state": {"method": "r²SCAN+rVV10", "program": "dft", "energy_above_hull_meV_per_atom": 14, "magnetic_order": "none"}, "notes_on_the_results": {"notes": ["At Bi, a coarser mesh of k-points changes the gradient by 13%.", "By Löwdin's projections, Bi's p orbital along the axis of Vzz holds 0.88 electrons, and the two across it 0.87 each on average. These counts move charge from anions to cations, so they compare only between sites with like neighbours, and to about 0.03 electron. In our tests an imbalance of under 0.2 electron followed the gradient poorly.", "At Ag1, Ag2, Sn, Te1, Te2 and Te3, a coarser mesh of k-points may change the gradient by up to a quarter, or by 0.04 × 10²¹ V/m² where it is small.", "Where the asymmetry is near 1, Vzz's sign and axis say little."]}, "run_times": {"this_property": ["r²SCAN+rVV10 single point with electric field gradients, 2 runs (12 atoms, 800 eV cutoff): 30 s (288 k-points) and 65 s (648 k-points) on 16 vCPUs (AMD EPYC).", "r²SCAN+rVV10 single point (12 atoms, 288 k-points): 15 s on 16 vCPUs (AMD EPYC).", "Together these used 29 vCPU-minutes."]}}